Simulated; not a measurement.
{"formula": "Sr2Pd6InSi", "space_group": "C2/m", "property": "Bader charges", "method": {"name": "r²SCAN, with Bader's analysis of the density", "program": "our DFT code", "known_error": "In our tests on over 100 crystals, our DFT code's and VASP's mean charges of an element differed by 0.01 e in the median, and by about 0.3 e at most, in perchlorates, where our DFT code's match a calculation with all the electrons."}, "notes": ["Sites are numbered by element in the order of the structure's list, and are given only where an element's atoms differ by 0.05 e or more.", "A Bader charge is not an oxidation state: in a salt it's usually smaller, and in an alloy it also counts how the atoms share the space.", "Our own script averages the atoms' charges, and gives any maximum of the density on a bond between two like atoms of a non-metal or metalloid to those atoms.", "Electrons between the atoms, as in an electride, count as an atom's unless the density has a maximum there."], "values": {"mean_charges_e": {"Sr": 1.44, "Pd": -0.67, "In": 0.31, "Si": 0.85}, "charges_of_unlike_sites_e": {"Pd1": -0.58, "Pd2": -0.72}, "mean_basin_volumes_Å3": {"Sr": 20.0, "Pd": 23.4, "In": 22.2, "Si": 12.6}}, "structure": {"cell": {"a": 11.717, "b": 5.694, "c": 8.242, "beta": 128.44}, "sites": [["Sr", "4i", 0.2562, 0, 0.7927], ["Pd", "4i", 0.2537, 0, 0.385], ["Pd", "8j", 0.0199, 0.2456, 0.2937], ["In", "2a", 0, 0, 0], ["Si", "2d", 0, 0.5, 0.5]], "relaxed_in": "r²SCAN", "starting_structure": "a calculated one from the Alexandria database"}, "ground_state": {"method": "r²SCAN", "program": "our DFT code", "energy_above_hull_meV_per_atom": 84, "magnetic_order": "none"}, "run_times": {"this_property": ["Our DFT code, r²SCAN single point with Bader charges (10 atoms, 420 k-points): 16 s on 16 vCPUs (AMD EPYC)."]}}